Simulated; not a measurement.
{"formula": "C10H11N3O", "space_group": "Cc", "property": "spin–orbit splittings at the band edges", "method": {"name": "r²SCAN with spin–orbit coupling", "program": "dft", "known_error": "In our tests on 11 semiconductors with no atom heavier than tellurium, r²SCAN's split-off energies were typically 5% under the measured ones (in Carrier and Wei, arXiv:cond-mat/0403409), while its gaps are usually too narrow, and its spin splittings have had only one test against measurement (Sakano et al., arXiv:1205.3005)."}, "notes": ["The bands, and so the gap, were made self-consistent with spin–orbit coupling, with no atom moved.", "The remaining notes are on the crystal's structure and ground state.", "In a crystal of molecules, the gap in r²SCAN+rVV10 was typically 35 to 45% narrower than by G₀W₀ in our tests."], "caution": "The crystal's structure or ground state is in some doubt; see the notes after the results.", "values": {"r²SCAN_gap_without_the_coupling_eV": 2.6, "r²SCAN_gap_with_the_coupling_eV": 2.6, "valence_top_at": "Γ", "conduction_bottom_at": "Γ", "valence_spin_splitting_meV": 0, "valence_spin_splitting_coefficient_α_eV_Å": "under 0.05", "conduction_spin_splitting_meV": 0, "conduction_spin_splitting_coefficient_α_eV_Å": "under 0.05"}, "structure": {"cell": {"a": 8.799, "b": 12.635, "c": 8.866, "beta": 109.35}, "sites": [["C", "4a", 0, 0.0027, 0], ["C", "4a", 0.0105, 0.4071, 0.3796], ["C", "4a", 0.0986, 0.3822, 0.531], ["C", "4a", 0.1037, 0.0965, 0.067], ["C", "4a", 0.1395, 0.1736, 0.9715], ["C", "4a", 0.1714, 0.106, 0.2323], ["C", "4a", 0.2005, 0.4602, 0.6328], ["C", "4a", 0.2361, 0.2583, 0.0454], ["C", "4a", 0.262, 0.1951, 0.2948], ["C", "4a", 0.4115, 0.1675, 0.7577], ["H", "4a", 0.0157, 0.4884, 0.3408], ["H", "4a", 0.0986, 0.3023, 0.5766], ["H", "4a", 0.0957, 0.1681, 0.8423], ["H", "4a", 0.1503, 0.0456, 0.3094], ["H", "4a", 0.1988, 0.4605, 0.083], ["H", "4a", 0.2701, 0.3184, 0.9749], ["H", "4a", 0.31, 0.2074, 0.4231], ["H", "4a", 0.2888, 0.1374, 0.7017], ["H", "4a", 0.3731, 0.4062, 0.3005], ["H", "4a", 0.4069, 0.2464, 0.8059], ["H", "4a", 0.4637, 0.1746, 0.6615], ["O", "4a", 0.0167, 0.0815, 0.5733], ["N", "4a", 0.2934, 0.2709, 0.2041], ["N", "4a", 0.2951, 0.4378, 0.7751], ["N", "4a", 0.3895, 0.4806, 0.3534]], "relaxed_in": "r²SCAN+rVV10", "starting_structure": "a measured one from the Crystallography Open Database"}, "ground_state": {"method": "r²SCAN+rVV10", "program": "dft", "energy_above_hull_meV_per_atom": 244, "magnetic_order": "none"}, "notes_on_the_results": {"notes": ["Without the coupling, neither edge is a threefold level that lies clear of the other bands, so no split-off energy is given.", "Spins at the valence edge: the band's two branches lie within 1 meV of each other. Near Γ they have no splitting that is linear in k, or one with a coefficient under 0.05 eV Å.", "Spins at the conduction edge: the band's two branches lie within 1 meV of each other. Near Γ they have no splitting that is linear in k, or one with a coefficient under 0.05 eV Å.", "The remaining notes are on the crystal's structure and ground state.", "Its volume ends 9% smaller and its cell's a ends 8% shorter than in the measured structure from which it began. The calculation leaves out thermal and zero-point expansion."]}, "run_times": {"this_property": ["r²SCAN single point, 2 runs (50 atoms): 7 s (3×3×3 k-mesh) and 16 s (84 k-points) on 16 vCPUs (AMD EPYC).", "r²SCAN single point with band energies, 2 runs (50 atoms, 3×3×3 k-mesh): 10 s (bands at 13 k-points) and 25 s (bands at 76 k-points) on 16 vCPUs (AMD EPYC).", "r²SCAN+SOC single point with band energies (50 atoms, 3×3×3 k-mesh, with a search for the band edges over many further k-points): 57 s on 16 vCPUs (AMD EPYC).", "Together these used 31 vCPU-minutes."]}}